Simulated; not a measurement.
{"material": "amorphous SiO₂/largely crystalline HfO₂ with an oxide layer of 75% Eu and 25% La", "family": "dipole layers between amorphous silica and largely crystalline hafnia", "design": {"dopant": "Eu", "codopant": "La", "share": 25}, "added_cations_1e14_per_cm2": {"Eu": 5.44, "La": 1.81}, "method": "Learned potentials made this structure. NEP89 quenched the two films, and PET-MAD relaxed them, and then, with every mass set to 25 u, melted the middle of the stack at 5000 K, held it at 3200 K for 4.5 ps, cooled it to 1400 K in 9 ps and then to 100 K, and relaxed it. r²SCAN in VASP at 420 eV (PAW, Γ point, dipole correction) then relaxed it for up to 12 steps, towards 0.12 eV/Å. Atoms tagged 0 stayed where the potentials put them, and those tagged 2 moved as one body. A threshold shift is the vacuum step of a blank, which is the same stack with a layer of HfO₂, less this stack's. The learned potential is poor for open 4f shells, so it melted Y in place of Eu, and only the DFT relaxation tells the two apart. There Eu is trivalent, with its 4f electrons held in the core, so their levels are left out of the gap. Our DFT code has no PAW file of Eu, Gd or Yb with 4f in the core, so VASP calculated these cells. The undoped ones are our DFT code's.", "check_against_measurements": "This method missed its check: for six elements, differences between mean shifts were 0.32 V off, where 0.25 was allowed and predicting no change gives 0.44. That supports a large change's direction, and not its size. The other quantities are unchecked. No measured shift was compared for Eu.", "limits": "There is no silicon channel, gate metal or fixed charge, and the layer was put at the interface by hand. The potentials have no explicit long-range electrostatics. PET-MAD's energies favour large dipoles more than r²SCAN's do, so it probably exaggerates differences between layers. The slab's free faces can set its gap. The melt's height is fixed by an assumed volume for each oxide, which the added thickness mostly repeats.", "note": "This is one small glass. Its step scatters from glass to glass by 0.6 to 1.2 V, depending on the layer, so only the mean of many is a prediction. A state's shares are of its weight inside VASP's PAW spheres, and another division would give other shares.", "zero_of_the_shifts": "The blank only adds HfO₂ to HfO₂, which should shift nothing, yet its vacuum step lies 0.26 ± 0.05 V from that of the stack with no layer, for an unknown cause. So the zero of these shifts is unsure by about that much, and those from the blank were mostly more negative than the measured ones.", "threshold_shift_of_all_cells_V": {"mean": -0.453, "standard_error": 0.068, "cells": 128, "mean_from_the_stack_with_no_layer": -0.188}, "r2SCAN": {"vacuum_step_hafnia_less_silica_eV": -0.414, "slab_gap_eV": 4.238, "highest_filled_state_shares": {"O": 0.9, "Si": 0.0, "Hf": 0.02, "Eu": 0.02, "La": 0.06}, "lowest_empty_state_shares": {"O": 0.29, "Si": 0.1, "Hf": 0.18, "Eu": 0.36, "La": 0.07}, "threshold_shift_V": -0.32, "largest_force_left_eV_per_angstrom": 0.999, "dopants": {"Eu": {"effective_coordination_number": 5.6, "oxygen_bond_angstrom": 2.298, "share_of_its_oxygens_on_Si": 0.38, "share_of_its_oxygens_on_Hf": 0.62}, "La": {"effective_coordination_number": 5.02, "oxygen_bond_angstrom": 2.366, "share_of_its_oxygens_on_Si": 0.5, "share_of_its_oxygens_on_Hf": 0.5}}, "Si_O_Si_bridges": 42, "oxygens_on_one_Si": 11, "O_O_bonds": 0}, "structure_from_the_learned_potentials": {"cell_angstrom": [10.5, 10.5, 29.0], "elements": "O O Si O O O O O O O Si O O O Si Si O O Si Si O O Si Si O O Si O Si Si O Si Si Si Si Si O Si Si O Si O Si O O O O O Si O O O O O O Si O O O O O O O Si O O Si O O O O O O Hf Hf Hf O O O Hf O O O O O Hf O O O Hf Hf Hf O O O Hf O O O O O Hf O O O O O O O Hf O O O O Hf O Hf O O Hf Hf O O O Hf O O O O O Hf O Hf Hf Hf Hf O Hf O O O Hf O Hf Eu O O O O Eu Eu O O O Eu O O O Eu O O La Eu La", "tags": "10100010110100101111011010000011100011111111101011110000100000100001011122112221211122111112122221211212212122121111121221112222222111121112222111111111111111111111", "positions_angstrom": [[8.403, 8.554, 9.986], [10.096, 2.97, 6.004], [1.018, 9.608, 11.154], [10.276, 7.886, 8.127], [8.275, 9.634, 7.484], [0.673, 5.413, 7.246], [8.44, 4.882, 10.256], [6.567, 9.819, 5.339], [1.156, 6.282, 9.675], [1.502, 0.509, 11.791], [7.968, 6.648, 6.353], [4.071, 7.993, 13.139], [10.433, 0.871, 7.549], [6.603, 4.826, 8.345], [2.69, 7.296, 12.644], [10.237, 1.318, 5.994], [4.85, 2.496, 14.436], [0.859, 2.709, 13.543], [6.946, 1.221, 10.803], [2.014, 5.331, 10.677], [8.426, 7.992, 5.497], [3.419, 2.226, 11.186], [6.079, 1.656, 13.747], [3.906, 7.888, 7.903], [3.117, 6.164, 11.527], [9.047, 0.356, 5.37], [1.273, 0.52, 8.38], [5.052, 3.951, 6.524], [8.095, 9.594, 5.871], [8.754, 8.41, 8.436], [6.141, 1.797, 12.11], [5.093, 9.566, 10.3], [3.124, 2.679, 9.644], [2.573, 0.771, 5.84], [4.541, 2.48, 6.974], [5.128, 10.182, 6.004], [3.77, 10.197, 10.936], [0.034, 3.623, 12.442], [8.495, 9.211, 11.5], [8.042, 8.419, 12.851], [7.035, 5.409, 9.762], [6.062, 8.832, 11.311], [3.093, 0.78, 11.883], [2.768, 4.249, 9.73], [1.05, 4.723, 11.802], [2.347, 10.496, 7.275], [8.074, 0.27, 11.443], [4.578, 6.407, 7.754], [9.005, 3.364, 9.895], [10.027, 2.872, 11.025], [6.119, 6.024, 10.823], [7.68, 2.4, 9.928], [7.896, 7.128, 7.922], [5.435, 1.147, 6.686], [3.135, 2.264, 6.178], [9.962, 4.317, 6.966], [5.981, 0.369, 9.792], [4.354, 2.448, 8.581], [2.32, 7.533, 7.664], [6.473, 6.124, 5.996], [8.878, 5.3, 6.243], [1.109, 0.936, 5.159], [4.392, 8.494, 9.303], [0.96, 6.769, 8.14], [9.624, 3.639, 8.413], [4.681, 8.892, 6.889], [5.628, 5.337, 7.147], [1.845, 1.863, 9.072], [3.78, 10.468, 5.08], [10.079, 9.305, 11.736], [3.49, 0.531, 13.413], [1.024, 9.879, 9.524], [5.728, 5.843, 21.909], [6.983, 2.341, 23.491], [8.495, 4.186, 18.388], [6.044, 2.329, 19.767], [8.451, 5.845, 22.096], [5.729, 2.342, 21.908], [5.691, 0.592, 23.865], [0.569, 9.21, 19.81], [5.689, 7.598, 23.865], [4.605, 0.69, 20.201], [2.204, 2.13, 18.613], [9.9, 2.571, 18.071], [0.436, 4.094, 23.857], [9.567, 7.594, 22.384], [7.403, 9.454, 18.171], [2.188, 9.802, 18.821], [9.783, 4.096, 20.215], [3.589, 0.617, 18.279], [8.617, 0.585, 18.221], [6.985, 9.34, 23.491], [7.232, 0.656, 20.002], [3.203, 2.344, 22.105], [5.731, 9.339, 21.907], [9.565, 4.093, 22.383], [0.437, 0.593, 23.858], [9.76, 7.568, 20.242], [8.453, 9.343, 22.097], [4.766, 2.467, 18.115], [9.75, 5.867, 18.249], [4.315, 7.596, 22.395], [7.143, 5.969, 18.106], [8.132, 7.592, 23.914], [2.877, 4.094, 23.917], [1.736, 7.529, 19.988], [5.689, 4.096, 23.866], [4.546, 4.094, 20.222], [8.13, 4.094, 23.909], [1.728, 9.342, 23.49], [7.113, 7.63, 19.933], [0.435, 7.593, 23.858], [4.812, 9.449, 18.271], [3.198, 3.811, 16.429], [5.912, 5.876, 19.8], [7.325, 2.285, 18.073], [0.556, 2.507, 19.741], [0.479, 5.838, 21.901], [4.673, 5.752, 18.158], [1.729, 5.841, 23.489], [6.984, 5.844, 23.49], [4.62, 7.559, 20.282], [7.087, 4.128, 19.89], [2.084, 5.814, 17.947], [9.566, 0.594, 22.385], [3.201, 9.346, 22.105], [2.876, 0.594, 23.92], [3.201, 5.845, 22.103], [0.476, 2.342, 21.903], [8.132, 0.592, 23.912], [4.317, 0.594, 22.396], [10.099, 0.644, 20.072], [6.042, 6.826, 16.459], [8.532, 7.636, 18.416], [6.097, 9.432, 19.801], [4.317, 4.096, 22.393], [8.048, 4.185, 16.431], [3.265, 4.066, 18.533], [9.902, 9.231, 18.21], [0.478, 9.339, 21.903], [8.449, 2.343, 22.096], [1.73, 2.343, 23.489], [2.875, 7.594, 23.918], [0.664, 5.869, 19.699], [7.942, 9.305, 15.013], [5.392, 5.354, 15.395], [3.38, 0.373, 16.286], [1.798, 4.187, 19.951], [1.858, 8.365, 11.746], [3.006, 5.868, 15.76], [4.35, 9.429, 14.834], [4.068, 7.663, 16.366], [2.054, 6.653, 13.981], [9.284, 4.12, 13.288], [3.336, 7.754, 18.555], [8.031, 7.616, 16.407], [6.17, 0.115, 14.292], [8.804, 0.51, 16.21], [6.1, 7.267, 12.675], [6.135, 8.057, 14.822], [7.273, 2.42, 14.522], [9.347, 2.82, 15.21], [5.981, 3.345, 16.2], [2.634, 2.119, 14.949]]}, "structure_after_r2SCAN": {"cell_angstrom": [10.5, 10.5, 29.0], "elements": "O O Si O O O O O O O Si O O O Si Si O O Si Si O O Si Si O O Si O Si Si O Si Si Si Si Si O Si Si O Si O Si O O O O O Si O O O O O O Si O O O O O O O Si O O Si O O O O O O Hf Hf Hf O O O Hf O O O O O Hf O O O Hf Hf Hf O O O Hf O O O O O Hf O O O O O O O Hf O O O O Hf O Hf O O Hf Hf O O O Hf O O O O O Hf O Hf Hf Hf Hf O Hf O O O Hf O Hf Eu O O O O Eu Eu O O O Eu O O O Eu O O La Eu La", "tags": "10100010110100101111011010000011100011111111101011110000100000100001011122112221211122111112122221211212212122121111121221112222222111121112222111111111111111111111", "positions_angstrom": [[8.387, 8.608, 9.972], [10.096, 2.97, 6.004], [1.002, 9.766, 11.14], [10.276, 7.886, 8.127], [8.275, 9.634, 7.484], [0.673, 5.413, 7.246], [8.357, 4.806, 10.251], [6.567, 9.819, 5.339], [1.106, 6.304, 9.689], [1.413, 0.704, 11.736], [7.968, 6.648, 6.353], [3.868, 8.066, 13.353], [10.433, 0.871, 7.549], [6.603, 4.826, 8.345], [2.603, 7.411, 12.564], [10.237, 1.318, 5.994], [4.858, 3.128, 13.992], [0.586, 2.796, 13.548], [6.947, 1.232, 10.68], [2.122, 5.396, 10.578], [8.426, 7.992, 5.497], [3.316, 2.509, 11.117], [6.15, 2.274, 13.478], [3.906, 7.888, 7.903], [3.148, 6.318, 11.435], [9.047, 0.356, 5.37], [1.273, 0.52, 8.38], [5.052, 3.951, 6.524], [8.095, 9.594, 5.871], [8.754, 8.41, 8.436], [6.219, 2.11, 11.839], [4.922, 9.684, 10.294], [3.082, 2.808, 9.534], [2.573, 0.771, 5.84], [4.541, 2.48, 6.974], [5.128, 10.182, 6.004], [3.572, 10.524, 10.628], [0.056, 3.76, 12.318], [8.533, 9.259, 11.465], [8.04, 8.426, 12.731], [7.036, 5.49, 9.726], [5.637, 9.085, 11.559], [2.998, 1.038, 11.733], [2.85, 4.412, 9.494], [1.356, 4.488, 11.66], [2.347, 10.496, 7.275], [7.992, 0.288, 11.468], [4.578, 6.407, 7.754], [8.963, 3.327, 9.849], [9.944, 2.9, 11.035], [6.195, 6.315, 10.695], [7.76, 2.256, 9.711], [7.896, 7.128, 7.922], [5.435, 1.147, 6.686], [3.135, 2.264, 6.178], [9.962, 4.317, 6.966], [5.968, 0.345, 9.727], [4.354, 2.448, 8.581], [2.32, 7.533, 7.664], [6.473, 6.124, 5.996], [8.878, 5.3, 6.243], [1.109, 0.936, 5.159], [4.33, 8.532, 9.307], [0.96, 6.769, 8.14], [9.624, 3.639, 8.413], [4.681, 8.892, 6.889], [5.628, 5.337, 7.147], [1.823, 1.924, 9.007], [3.78, 10.468, 5.08], [10.087, 9.447, 11.774], [3.473, 0.904, 13.244], [0.967, 9.918, 9.514], [5.864, 6.869, 21.559], [7.119, 3.367, 23.14], [8.576, 5.214, 18.092], [6.215, 3.294, 19.466], [8.587, 6.871, 21.746], [5.865, 3.367, 21.558], [5.827, 1.618, 23.515], [0.702, 10.219, 19.484], [5.825, 8.624, 23.515], [4.752, 1.676, 19.9], [2.324, 3.079, 18.328], [10.037, 3.665, 17.682], [0.572, 5.119, 23.507], [9.704, 8.619, 22.033], [7.563, 10.416, 17.871], [2.333, 10.805, 18.557], [9.896, 5.106, 19.88], [3.734, 1.588, 18.004], [8.758, 1.522, 17.896], [7.121, 10.366, 23.14], [7.376, 1.641, 19.668], [3.34, 3.37, 21.755], [5.868, 10.364, 21.557], [9.702, 5.119, 22.032], [0.573, 1.618, 23.508], [9.888, 8.59, 19.917], [8.589, 10.368, 21.747], [4.905, 3.362, 17.881], [9.919, 6.839, 17.935], [4.451, 8.622, 22.045], [7.39, 6.982, 17.991], [8.269, 8.617, 23.563], [3.014, 5.119, 23.567], [1.819, 8.518, 19.625], [5.826, 5.121, 23.516], [4.664, 5.107, 19.913], [8.266, 5.119, 23.559], [1.864, 10.368, 23.14], [7.236, 8.661, 19.686], [0.572, 8.619, 23.508], [4.975, 10.468, 17.952], [3.375, 4.534, 16.105], [6.036, 6.832, 19.492], [7.509, 3.28, 17.744], [0.655, 3.522, 19.381], [0.615, 6.863, 21.551], [5.033, 6.353, 17.698], [1.865, 6.867, 23.139], [7.121, 6.869, 23.14], [4.749, 8.486, 19.909], [7.222, 5.087, 19.606], [2.33, 6.698, 17.682], [9.702, 1.62, 22.034], [3.337, 10.372, 21.754], [3.013, 1.62, 23.57], [3.338, 6.871, 21.753], [0.612, 3.367, 21.553], [8.268, 1.618, 23.562], [4.453, 1.62, 22.046], [10.218, 1.667, 19.707], [6.383, 7.353, 16.164], [8.676, 8.642, 18.173], [6.246, 10.418, 19.482], [4.454, 5.121, 22.043], [7.803, 5.372, 16.147], [3.41, 4.965, 18.247], [10.061, 10.229, 17.878], [0.614, 10.364, 21.552], [8.585, 3.368, 21.746], [1.866, 3.368, 23.139], [3.012, 8.619, 23.568], [0.815, 6.83, 19.372], [8.126, 9.976, 14.67], [5.469, 6.108, 14.883], [3.58, 1.211, 16.043], [1.918, 5.144, 19.646], [1.918, 8.557, 11.663], [3.166, 6.636, 15.458], [4.507, 10.009, 14.66], [4.412, 8.355, 16.2], [1.818, 6.681, 13.729], [9.469, 4.697, 13.017], [3.462, 8.764, 18.198], [8.233, 8.426, 16.182], [6.293, 0.798, 14.164], [8.893, 1.416, 15.918], [6.04, 7.332, 12.737], [6.32, 8.663, 14.613], [7.276, 3.202, 14.188], [9.278, 3.691, 15.058], [5.876, 4.11, 15.876], [2.694, 2.759, 14.615]]}, "run_times": ["melt and quench of 2 cells with the learned potential PET-MAD, 64 runs (164 atoms): 1,841 to 7,386 s each on 4 vCPUs (AMD EPYC, Intel Xeon).", "r²SCAN relaxation in VASP, 128 runs (164 atoms): 1,684 to 7,032 s each on 16 vCPUs (AMD EPYC, Intel Xeon).", "HSE06 single point in VASP, 4 runs (164 atoms): 1,469 to 5,395 s each on 16 vCPUs (AMD EPYC, Intel Xeon)."]}